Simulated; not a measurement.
{"material": "amorphous La₂Hf₂O₇", "defect": "interstitial Cu", "method": "These results are calculated by density functional theory, in the hybrid HSE06 unless a key names another functional. The film is modelled by 6 periodic cells, with no surface, which were chosen from 8 for a low energy and a wide gap. First the learned potential PET-MAD-S 1.6 quenched them from the melt at about 80 K/ps, with springs to keep hot anions from pairing. r²SCAN then aged each by keeping whichever of over 100 local disturbances lowered it, and r²SCAN+rVV10 relaxed it to zero stress. Plain r²SCAN then relaxed its atoms once more. Each site is a random hollow of a cell. The film only relaxes about the defect, and isn't melted or annealed with it, so an impurity that was there during growth may be bonded otherwise. The search can move the defect by a bond or more, and to another place at each charge. Our plane-wave PAW DFT code relaxed each charge at fixed volume and spin, first in r²SCAN (500 eV) from distorted starts and from the neighbouring charges' structures, and then in HSE06 (450 eV) from the best of those, at Γ. Spin–orbit coupling and zero-point motion are left out. Charged cells have Kumagai and Oba's correction, and vertical levels that of Gake et al., both in our own code, with the film's dielectric constants from perturbation theory in r²SCAN, at Γ in one to three of its cells.", "known_error": "In our tests, mostly on vacancies, H and main-group guests in oxides and nitrides, a site's thermodynamic level in HSE06 moved by 0.05 eV in VASP at the same structures (root mean square), by 0.2 in a cell four times as large, and by 0.2 with 60% more starts, which moved a mean of six sites by 0.1. Most hardly moved, and a few by 1 eV or more. Those starts moved HSE06's vertical levels by 0.4 eV, and formation energies in both HSE06 and r²SCAN by 0.2, apart from two sites in Si₃N₄. Where we compared them, HSE06's gaps of such cells lay from about 1.5 eV under measured ones (SiO₂ and AlN) to about 1 over (Nb₂O₅), so whether a level near an edge is in a real film's gap isn't settled.", "check_against_measurements": "In HSE06, eleven vertical levels in amorphous oxides were 0.9 eV from measured absorption, photoemission and detrapping energies (root mean square), which misses our bar of 0.6, though an absorption also has the attraction that these leave out. The error in a change was 1.2 eV, against 2.1 for predicting none. HSE06's thermodynamic levels in two silicate glasses failed against redox potentials in melts: under 80% of pairs were in order, and changes were worse than predicting none. A melt compensates each charge and these cells don't, and the errors follow the defect's charge, by about 1 eV for each unit.", "definitions": "A level is the Fermi level at which two relaxed charges are equal in energy, whatever barrier lies between them. A vertical level keeps the atoms of its first charge, and has no attraction between electron and hole. Each method's edges are its own highest filled and lowest empty levels of the same cell with nothing added. They can be tail states, and they and the film's own traps can lie on the miscoordinated atoms that a fast quench leaves. U is the level at which a charge gains an electron less that at which it loses one. It is given only at sites where every carrier is on or beside the defect, and the spin on the Cu changes in both steps with no bond between anions made or broken, so its mean needn't be the difference of the mean levels. A carrier counts as spread if under about half of it lies in a sphere of 15 atoms' volume. So small a cell can't hold a shallow, hydrogen-like state. A state with no unpaired electron is spin-restricted. Each method has its own state of each charge, which is the lowest that it found, except that one with a spread carrier has to be 0.7 eV lower to count, and one with a carrier trapped elsewhere 0.5 eV. Charges that weren't tried can be lower, as the film itself can trap further carriers. A bond is any contact within 0.45 Å of the covalent radii's sum that no third atom bridges at over 80°. Formation energies have the Fermi level at the method's own valence edge, and exchange atoms with fcc Cu. They leave out what the glass itself gained, where undoing the defect shows a gain. If the Cu held all the change, its formal valence would be the charge. An atom's spin or share is that in its Voronoi cell.", "charges_tried": ["+3", "+2", "+1", "0", "−1"], "site": "2 of 6", "place_angstrom": [10.48, 1.16, 4.42], "the_host_cells_atoms_by_number_of_bonds_in_r2scan": {"Hf": {"5": 1, "6": 17, "7": 2}, "La": {"6": 1, "7": 10, "8": 9}, "O": {"3": 13, "4": 55, "5": 2}}, "structure_before_relaxing_made_from_the_r2scan_host": {"lattice_angstrom": [[11.857, -0.414, -0.099], [-0.416, 11.596, -0.217], [-0.102, -0.222, 11.508]], "positions_angstrom": {"Hf1": [1.47, 8.93, 4.31], "Hf2": [7.55, 11.41, 9.26], "Hf3": [2.29, 0.39, 5.08], "Hf4": [8.25, 9.56, 6.83], "Hf5": [4.91, 8.23, 5.99], "Hf6": [11.11, 3.63, 7.07], "Hf7": [2.68, 2.45, 7.59], "Hf8": [8.72, 3.78, 10.34], "Hf9": [5.84, 8.78, 2.05], "Hf10": [3.91, 6.33, 3.32], "Hf11": [2.47, 0.66, 10.66], "Hf12": [2.04, 5.89, 6.21], "Hf13": [1.35, 3.38, 4.1], "Hf14": [3.97, 5.89, 11.33], "Hf15": [1.48, 6.65, 9.42], "Hf16": [10.89, 9.5, 9.53], "Hf17": [10.26, 7.0, 11.41], "Hf18": [7.69, -0.51, 4.3], "Hf19": [4.22, 3.43, 1.7], "Hf20": [9.77, 8.72, 3.21], "La21": [5.21, -0.06, 6.84], "La22": [10.74, 7.18, 7.08], "La23": [10.96, 1.38, 10.07], "La24": [7.7, 6.03, 5.31], "La25": [7.95, 2.4, 7.23], "La26": [4.32, 0.1, 2.28], "La27": [1.73, 8.95, 0.97], "La28": [7.31, 5.66, 1.47], "La29": [10.96, 5.64, 3.89], "La30": [11.07, 0.12, 6.3], "La31": [4.85, 9.31, 10.22], "La32": [5.19, 2.8, 4.82], "La33": [0.51, 0.69, 2.02], "La34": [8.5, 10.74, 0.86], "La35": [9.25, 2.46, 13.62], "La36": [2.11, 9.68, 7.72], "La37": [7.42, 7.18, 9.24], "La38": [0.96, 4.46, 0.63], "La39": [5.74, 2.06, 10.44], "La40": [5.1, 4.9, 7.87], "O41": [9.47, 7.31, 1.72], "O42": [0.18, 6.56, 11.34], "O43": [2.83, 4.45, 7.37], "O44": [2.36, 5.15, 4.14], "O45": [7.68, 3.36, 12.08], "O46": [3.18, 9.29, 5.47], "O47": [6.01, 6.85, 7.01], "O48": [8.44, 7.58, 7.09], "O49": [0.46, 4.56, 5.57], "O50": [6.06, 12.42, 8.31], "O51": [9.37, 10.76, 10.06], "O52": [0.77, 7.41, 5.57], "O53": [10.29, 9.56, 7.52], "O54": [0.75, -0.14, 9.64], "O55": [4.74, 2.51, 7.17], "O56": [2.75, 0.4, 7.08], "O57": [2.85, 7.63, 10.77], "O58": [10.05, 2.2, 6.11], "O59": [8.96, -0.02, 7.62], "O60": [8.43, 0.64, 2.88], "O61": [0.64, 10.4, 5.58], "O62": [9.88, 5.11, 6.14], "O63": [6.47, 9.71, 5.75], "O64": [8.68, 4.9, 3.2], "O65": [0.57, 1.38, 4.38], "O66": [9.73, 7.69, 9.58], "O67": [5.12, 4.34, 0.11], "O68": [0.5, 8.48, 9.04], "O69": [8.51, 1.71, 10.03], "O70": [-0.65, 9.48, 0.07], "O71": [7.18, 9.48, 8.64], "O72": [-0.2, 3.97, 2.82], "O73": [-0.09, 8.36, 3.09], "O74": [9.03, 10.28, 4.98], "O75": [2.38, 5.06, 10.33], "O76": [3.85, 6.52, 5.47], "O77": [6.32, 11.29, 10.86], "O78": [8.59, 5.75, 10.93], "O79": [9.68, 7.43, 4.75], "O80": [12.14, 5.31, 7.94], "O81": [10.36, 10.38, 2.35], "O82": [3.57, -0.82, 9.81], "O83": [5.65, 10.54, 3.06], "O84": [0.52, 2.46, 7.78], "O85": [4.5, 9.31, 7.7], "O86": [6.87, 8.73, 0.28], "O87": [2.62, 2.49, 5.44], "O88": [9.87, 3.48, 8.65], "O89": [2.58, 7.15, 7.83], "O90": [4.27, 9.59, 1.01], "O91": [10.33, 0.79, 12.39], "O92": [1.82, 11.26, 0.56], "O93": [6.94, 0.99, 5.46], "O94": [1.8, 10.71, 3.19], "O95": [10.45, 3.43, 11.41], "O96": [7.0, 3.92, 9.13], "O97": [7.82, 9.27, 2.79], "O98": [5.08, 6.91, 1.48], "O99": [4.06, 1.74, 0.41], "O100": [5.15, 4.68, 3.15], "O101": [6.73, 4.14, 6.11], "O102": [5.57, 7.63, 3.92], "O103": [2.45, 2.71, 2.51], "O104": [5.44, 2.16, 2.59], "O105": [2.64, 7.91, 2.95], "O106": [3.31, 2.07, 9.43], "O107": [3.05, 5.3, 1.53], "O108": [5.27, 6.45, 9.89], "O109": [12.99, 1.82, -0.18], "O110": [3.8, 12.15, 4.46], "Cu111": [10.48, 1.16, 4.42]}}, "gap_in_hse06_ev": 5.18, "gap_in_r2scan_ev": 4.05, "levels": [{"charges": "+3/+2", "above_valence_edge_in_hse06_ev": 0.19, "below_conduction_edge_in_hse06_ev": 4.99, "above_valence_edge_in_r2scan_ev": -0.03}, {"charges": "+2/+1", "above_valence_edge_in_hse06_ev": 1.63, "below_conduction_edge_in_hse06_ev": 3.56, "above_valence_edge_in_r2scan_ev": 0.82}, {"charges": "+1/0", "above_valence_edge_in_hse06_ev": 4.69, "below_conduction_edge_in_hse06_ev": 0.5, "above_valence_edge_in_r2scan_ev": 3.87}, {"charges": "0/−1", "above_valence_edge_in_hse06_ev": 3.62, "below_conduction_edge_in_hse06_ev": 1.56, "above_valence_edge_in_r2scan_ev": 2.78}, {"charges": "+1/−1", "above_valence_edge_in_hse06_ev": 4.16, "below_conduction_edge_in_hse06_ev": 1.03, "above_valence_edge_in_r2scan_ev": 3.33}], "vertical_levels": [{"from_charge": "+3", "to_charge": "+2", "above_valence_edge_in_hse06_ev": 1.47, "below_conduction_edge_in_hse06_ev": 3.72}, {"from_charge": "+2", "to_charge": "+1", "above_valence_edge_in_hse06_ev": 2.89, "below_conduction_edge_in_hse06_ev": 2.29}, {"from_charge": "+1", "to_charge": "+2", "above_valence_edge_in_hse06_ev": -0.32, "below_conduction_edge_in_hse06_ev": 5.51, "notes_on_hse06": ["Here it lies within the valence band."]}, {"from_charge": "0", "to_charge": "+1", "above_valence_edge_in_hse06_ev": 3.2, "below_conduction_edge_in_hse06_ev": 1.98}, {"from_charge": "−1", "to_charge": "0", "above_valence_edge_in_hse06_ev": 2.33, "below_conduction_edge_in_hse06_ev": 2.86}], "u_by_charge_in_hse06_ev": {"+2": 1.44, "+1": 3.06, "0": -1.07}, "states_in_hse06": [{"charge": "+3", "unpaired_electrons": 0, "carriers": "on or beside the defect", "lowest_of_the_charges_tried_at_fermi_levels": "below 0.19 eV", "formation_energy_in_r2scan_ev": -1.69, "correction_included_in_hse06_ev": 1.04, "bonds_of_the_added_Cu": "O at 1.82, O at 1.85, O at 1.87, O at 1.88 Å", "other_minima": [{"uncorrected_energy_over_this_in_hse06_ev": -0.09, "unpaired_electrons": 2, "carriers": "some trapped elsewhere in the film"}], "unpaired_electrons_tried_in_either_method": [0, 2], "starts": {"HSE06": 2, "r²SCAN": 20}, "largest_force_ev_per_angstrom": 0.036, "relaxed_positions_of_atoms_that_moved_over_0.15_angstrom": {"Hf1": [1.59, 8.8, 4.39], "Hf4": [8.18, 9.4, 6.89], "Hf5": [4.75, 8.26, 5.9], "Hf18": [7.69, -0.87, 4.29], "Hf19": [4.37, 3.52, 1.75], "La22": [10.62, 7.07, 7.12], "La24": [7.69, 5.74, 5.3], "La30": [10.99, -0.06, 6.22], "La32": [4.5, 3.22, 4.97], "La33": [0.41, 0.51, 2.05], "La35": [9.37, 2.54, 13.44], "La37": [7.45, 7.19, 9.45], "La40": [4.87, 5.0, 8.17], "O44": [2.7, 4.92, 4.41], "O46": [3.2, 9.76, 5.45], "O47": [5.55, 6.42, 6.49], "O48": [8.2, 7.4, 7.18], "O52": [0.56, 7.38, 5.61], "O53": [10.19, 9.44, 7.53], "O58": [10.15, 2.08, 6.18], "O60": [8.08, 0.77, 3.0], "O62": [9.77, 4.98, 6.17], "O73": [-0.17, 8.48, 3.31], "O74": [9.03, 10.02, 4.98], "O76": [3.11, 7.25, 5.15], "O79": [9.41, 7.26, 4.72], "O81": [10.1, 10.41, 2.38], "O83": [5.55, 10.48, 3.16], "O84": [0.55, 2.52, 8.01], "O87": [2.31, 2.37, 5.63], "O92": [1.89, 11.38, 0.69], "O93": [7.31, 0.83, 5.45], "O96": [7.07, 4.07, 8.98], "O99": [4.21, 1.79, 0.53], "O100": [5.22, 4.87, 3.13], "O101": [6.91, 3.36, 5.24], "O102": [5.33, 7.74, 3.87], "O103": [2.78, 2.69, 2.8], "O104": [5.74, 2.35, 2.78], "O105": [2.42, 7.82, 2.75], "O110": [3.81, 12.41, 4.51], "Cu111": [7.07, 1.96, 4.04]}}, {"charge": "+2", "unpaired_electrons": 1, "carriers": "on or beside the defect", "lowest_of_the_charges_tried_at_fermi_levels": "above 0.19 eV and below 1.63 eV", "formation_energy_in_r2scan_ev": -1.72, "correction_included_in_hse06_ev": 0.6, "bonds_of_the_added_Cu": "O at 1.78, O at 1.84, O at 1.90 Å", "atoms_with_most_spin": [{"atom": "Cu111", "spin": 0.67}, {"atom": "O93", "spin": 0.14, "from_the_added_atom_angstrom": 1.9, "bonds": "Cu at 1.90, Hf at 2.12, La at 2.55, La at 2.56 Å"}], "other_minima": [{"uncorrected_energy_over_this_in_hse06_ev": 0.16, "unpaired_electrons": 1}, {"uncorrected_energy_over_this_in_hse06_ev": 0.55, "unpaired_electrons": 1}], "unpaired_electrons_tried_in_either_method": [1], "starts": {"HSE06": 3, "r²SCAN": 13}, "largest_force_ev_per_angstrom": 0.034, "relaxed_positions_of_atoms_that_moved_over_0.15_angstrom": {"Hf1": [1.58, 8.8, 4.38], "Hf5": [4.75, 8.36, 5.88], "Hf18": [7.75, -0.81, 4.33], "La28": [7.27, 5.53, 1.53], "La32": [4.64, 3.16, 4.96], "La35": [9.46, 2.53, 13.5], "La37": [7.44, 7.27, 9.51], "O43": [2.96, 4.46, 7.27], "O44": [2.78, 4.9, 4.41], "O46": [3.16, 9.8, 5.41], "O47": [5.61, 6.71, 6.57], "O48": [8.24, 7.44, 7.23], "O52": [0.6, 7.38, 5.61], "O73": [-0.12, 8.43, 3.25], "O74": [9.08, 10.1, 4.99], "O76": [3.16, 7.25, 5.13], "O79": [9.51, 7.39, 4.8], "O84": [0.52, 2.52, 7.94], "O87": [2.41, 2.41, 5.59], "O93": [7.05, 0.96, 5.27], "O100": [5.23, 4.83, 3.08], "O102": [5.38, 7.77, 3.83], "O103": [2.57, 2.7, 2.64], "O104": [5.46, 2.28, 2.77], "O105": [2.48, 7.85, 2.74], "O110": [3.76, 12.36, 4.45], "Cu111": [6.95, 1.61, 3.48]}}, {"charge": "+1", "unpaired_electrons": 0, "carriers": "on or beside the defect", "lowest_of_the_charges_tried_at_fermi_levels": "above 1.63 eV and below 4.16 eV", "formation_energy_in_r2scan_ev": -0.91, "correction_included_in_hse06_ev": 0.23, "bonds_of_the_added_Cu": "O at 1.80, O at 1.84 Å", "unpaired_electrons_tried_in_either_method": [0, 2], "starts": {"HSE06": 2, "r²SCAN": 19}, "largest_force_ev_per_angstrom": 0.041, "relaxed_positions_of_atoms_that_moved_over_0.15_angstrom": {"La30": [11.23, 0.03, 6.51], "La34": [8.4, 10.84, 0.95], "La35": [9.33, 2.62, 13.46], "O60": [8.59, 0.77, 3.12], "O83": [5.82, 10.7, 2.82], "Cu111": [9.39, 1.57, 4.57]}}, {"charge": "0", "unpaired_electrons": 1, "carriers": "on or beside the defect", "formation_energy_in_r2scan_ev": 2.96, "bonds_of_the_added_Cu": "O at 1.98, O at 2.14, O at 2.30, La at 2.79 Å", "atoms_with_most_spin": [{"atom": "Cu111", "spin": 0.45}, {"atom": "La35", "spin": 0.11, "from_the_added_atom_angstrom": 2.8, "bonds": "O at 2.32, O at 2.34, O at 2.51, O at 2.52, O at 2.59, O at 2.70, Cu at 2.79 Å"}], "other_minima": [{"uncorrected_energy_over_this_in_hse06_ev": -0.46, "unpaired_electrons": 1, "carriers": "some trapped elsewhere in the film"}, {"uncorrected_energy_over_this_in_hse06_ev": -0.13, "unpaired_electrons": 1, "carriers": "some trapped elsewhere in the film"}], "unpaired_electrons_tried_in_either_method": [1], "starts": {"HSE06": 3, "r²SCAN": 24}, "largest_force_ev_per_angstrom": 0.045, "relaxed_positions_of_atoms_that_moved_over_0.15_angstrom": {"La25": [7.9, 2.41, 7.37], "La28": [7.39, 5.8, 1.42], "La32": [5.38, 2.75, 4.79], "O60": [8.51, 0.65, 3.01], "O64": [8.7, 5.12, 3.13], "Cu111": [8.8, 2.03, 4.62]}}, {"charge": "−1", "unpaired_electrons": 0, "carriers": "on or beside the defect", "lowest_of_the_charges_tried_at_fermi_levels": "above 4.16 eV", "formation_energy_in_r2scan_ev": 5.75, "correction_included_in_hse06_ev": -0.05, "bonds_of_the_added_Cu": "O at 1.98, O at 2.34, Hf at 2.75, La at 2.89, La at 3.14 Å", "other_minima": [{"uncorrected_energy_over_this_in_hse06_ev": 0.26, "unpaired_electrons": 0}], "unpaired_electrons_tried_in_either_method": [0], "starts": {"HSE06": 2, "r²SCAN": 29}, "largest_force_ev_per_angstrom": 0.034, "relaxed_positions_of_atoms_that_moved_over_0.15_angstrom": {"Hf1": [1.62, 8.75, 4.37], "Hf3": [2.39, 0.23, 5.12], "Hf5": [4.8, 8.38, 5.88], "La24": [7.55, 6.07, 5.22], "La25": [7.99, 2.42, 7.08], "La29": [10.8, 5.4, 3.91], "La30": [11.18, -0.05, 6.4], "La32": [4.98, 2.98, 4.78], "La33": [0.46, 0.74, 2.16], "La34": [8.64, 10.54, 0.81], "La35": [8.9, 2.24, 13.41], "O44": [3.01, 4.87, 4.52], "O45": [7.51, 3.4, 11.93], "O46": [3.22, 9.77, 5.43], "O47": [5.65, 6.74, 6.65], "O48": [8.27, 7.51, 7.13], "O50": [6.16, 12.5, 8.22], "O52": [0.64, 7.33, 5.6], "O58": [10.17, 2.09, 6.13], "O60": [8.24, 0.44, 2.65], "O62": [9.86, 4.97, 6.22], "O64": [8.51, 4.9, 3.16], "O65": [0.67, 1.24, 4.53], "O72": [0.72, 4.97, 2.87], "O73": [-0.04, 8.49, 3.2], "O76": [3.21, 7.25, 5.14], "O77": [6.23, 11.31, 10.74], "O83": [5.58, 10.43, 3.18], "O88": [9.96, 3.37, 8.7], "O100": [5.28, 4.78, 3.0], "O105": [2.62, 7.89, 2.75], "O110": [3.87, 12.29, 4.43], "Cu111": [10.71, 2.28, 4.23]}}]}